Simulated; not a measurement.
{"formula": "CsBePaS4", "space_group": "P2_1/m", "property": "Bader charges", "method": {"name": "r²SCAN+rVV10, with Bader's analysis of the density", "program": "our DFT code", "known_error": "In our tests on over 100 crystals, our DFT code's and VASP's mean charges of an element differed by 0.01 e in the median, and by about 0.3 e at most, in perchlorates, where our DFT code's match a calculation with all the electrons."}, "notes": ["Sites are numbered by element in the order of the structure's list, and are given only where an element's atoms differ by 0.05 e or more.", "A Bader charge is not an oxidation state: in a salt it's usually smaller, and in an alloy it also counts how the atoms share the space.", "Our own script averages the atoms' charges, and gives any maximum of the density on a bond between two like atoms of a non-metal or metalloid to those atoms.", "The values leave out spin–orbit coupling.", "The remaining notes are on the crystal's structure and ground state.", "Few compounds of Pa have been made, so a missing competing phase is likelier than usual.", "The gap in r²SCAN+rVV10 is typically 20 to 30% too narrow, by our tests.", "With spin–orbit coupling a gap in r²SCAN+rVV10 is usually too narrow, so it needn't be nearer the real one than the gap without."], "structure": {"cell": {"a": 6.101, "b": 6.432, "c": 9.192, "beta": 107.87}, "sites": [["Cs", "2e", 0.2034, 0.25, 0.4467], ["Be", "2e", 0.1305, 0.25, 0.8423], ["Pa", "2e", 0.6865, 0.25, 0.9474], ["S", "2e", 0.1333, 0.25, 0.0697], ["S", "2e", 0.7954, 0.25, 0.6955], ["S", "4f", 0.3296, 0.5037, 0.8096]], "relaxed_in": "r²SCAN+rVV10", "starting_structure": "a calculated one from the Alexandria database"}, "values": {"mean_charges_e": {"Cs": 0.83, "Be": 1.66, "Pa": 2.36, "S": -1.22}, "charges_of_unlike_sites_e": {"S1": -1.21, "S2": -1.26, "S3": -1.2}, "mean_basin_volumes_Å3": {"Cs": 36.6, "Be": 1.9, "Pa": 18.5, "S": 28.7}}, "ground_state": {"method": "r²SCAN+rVV10", "program": "our DFT code", "energy_above_hull_meV_per_atom": 39, "magnetic_order": "none"}, "run_times": {"this_property": ["Our DFT code, r²SCAN+rVV10 single point with Bader charges (14 atoms, 120 k-points): 32 s on 16 vCPUs (Intel Xeon)."]}}